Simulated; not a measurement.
{"formula": "Sr2Pt3Cu", "space_group": "R-3m", "property": "relaxed structure and formation energy", "method": {"name": "r²SCAN", "program": "our DFT code", "known_error": "On alloys and other crystals with few anions or none in our tests, it missed measured formation enthalpies by 0.05 eV per atom and volumes by 1.5% on average. Its competing phases and elements may have used one too. Put on one zero, their energies agreed within 0.13 meV per atom in nine of ten, but about one magnetic run in fifty ended in another state."}, "notes": ["A learned potential took the relaxation's first steps, and DFT finished it. No distortion of lower symmetry was looked for, except any that an order of spins or orbitals brings, so the crystal may be unstable against one.", "The values with spin–orbit coupling rest on a further run, with no atom moved. All the others leave it out. In our tests on six compounds, our DFT code and VASP differed by 0.01 eV per atom on average in the coupling's effect on the formation energy.", "The hull is built from a list of measured and predicted phases of these elements, in the same method. Most of those were relaxed by a learned potential and then loosely by DFT, which in a few left the potential's cell as it was.", "In our tests the cohesive energies of 22 transition metals missed by 0.4 eV per atom on average, and a compound carries its elements' errors in proportion.", "The states at the Fermi level are averaged over about 0.1 eV.", "The formation energy is relative to fcc Sr (ferromagnetic in r²SCAN, unlike the real metal; the moments lower that metal by about 8 meV per Sr atom), fcc Pt and fcc Cu.", "Our list of phases has no other structure of this formula, so none was compared."], "values": {"formation_energy_eV_per_atom": -0.779, "energy_above_hull_meV_per_atom": 9, "cohesive_energy_eV_per_atom": 4.87, "band_gap_eV": 0.0, "states_at_fermi_level_per_eV_per_atom": 0.49, "unenhanced_sommerfeld_coefficient_mJ_per_K2_per_mol_of_atoms": 1.15, "density_g_per_cm3": 11.72, "volume_Å3_per_atom": 19.46, "magnetic_order": "none", "formation_energy_with_spin_orbit_eV_per_atom": -0.745, "band_gap_with_spin_orbit_eV": 0.0, "states_at_fermi_level_with_spin_orbit_per_eV_per_atom": 0.53, "dimensions_of_bonding": 3, "is_polar": false, "nearest_neighbours_Å": {"Pt–Cu": 2.69, "Sr–Pt": 3.14}, "neighbours": {"Sr": "9 Pt (3 at 3.14 and 6 at 3.23 Å), 4 Sr (1 at 3.23 and 3 at 3.40 Å) and 3 Cu at 3.27 Å", "Pt": "2 Cu at 2.69 Å, 4 Pt at 2.80 Å and 6 Sr (2 at 3.14 and 4 at 3.23 Å) [icosahedron]", "Cu": "6 Pt at 2.69 Å and 6 Sr at 3.27 Å [icosahedron]"}, "lowest_mixture_of_other_formulas": [{"formula": "Sr2Pt3", "space_group": "Cmce", "share_of_atoms": 0.833, "formation_energy_eV_per_atom": -0.945, "structure_is_from": "OQMD"}, {"formula": "Cu", "share_of_atoms": 0.167}], "energy_above_that_mixture_meV_per_atom": 9}, "structure": {"cell": {"a": 5.595, "c": 12.919}, "sites": [["Sr", "6c", 0, 0, 0.3749], ["Pt", "9d", 0.5, 0, 0.5], ["Cu", "3a", 0, 0, 0]], "relaxed_in": "r²SCAN", "before_relaxation": {"source": "a guess, made by putting other elements into another crystal's structure, and relaxing or resizing it with learned potentials", "space_group": "R-3m", "cell": {"a": 5.599, "c": 12.902}, "sites": [["Sr", "6c", 0, 0, 0.3751], ["Pt", "9d", 0.5, 0, 0.5], ["Cu", "3a", 0, 0, 0]]}}, "notes_on_the_results": {"notes": ["The relaxed crystal is itself among the listed phases, one built by analogy with a form of Sr₂Rh₃Cu.", "No lower state came from starting with parallel spins."]}, "run_times": {"relaxation_and_ground_state": ["The learned potential PET-MAD, first guess at the structure, which DFT may not use (6 atoms): 14 s on 4 vCPUs (Intel Xeon).", "Our DFT code, r²SCAN single point, 5 runs (6 atoms): from 8 s (9×9×9 k-mesh) to 11 s (7×7×7 k-mesh, spin-polarised, light settings) on 4 vCPUs (AMD EPYC), summing to 48 s.", "Our DFT code, r²SCAN relaxation (6 atoms, 7×7×7 k-mesh, 4 steps): 15 s on 4 vCPUs (AMD EPYC).", "Our DFT code, r²SCAN relaxation (6 atoms, 9×9×9 k-mesh, 4 steps): 11 s on 16 vCPUs (AMD EPYC).", "Our DFT code, r²SCAN single point with band energies (6 atoms, 432 k-points, bands at 189 k-points): 24 s on 4 vCPUs (AMD EPYC).", "Our DFT code, r²SCAN single point with density of states (6 atoms, 243 k-points, 1,944-point k-mesh for the density of states): 10 s on 4 vCPUs (AMD EPYC).", "Our DFT code, r²SCAN+SOC single point with density of states (6 atoms, 243 k-points, 1,944-point k-mesh for the density of states): 21 s on 16 vCPUs (AMD EPYC).", "Together these used 16 vCPU-minutes."]}}